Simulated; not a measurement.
{"formula": "NiIrGa", "space_group": "Cm", "property": "relaxed structure and formation energy", "method": {"name": "r²SCAN", "program": "our DFT code", "known_error": "On magnetic metals in our tests, it missed measured formation enthalpies by 0.08 eV per atom and volumes by 2% on average. Its competing phases and elements may have used any of our builds. Put on one zero, their energies agreed within 0.13 meV per atom in nine of ten, but about one magnetic run in fifty ended in another state."}, "notes": ["A learned potential took the relaxation's first steps, and DFT finished it. No distortion of lower symmetry was looked for, except any that an order of spins or orbitals brings, so the crystal may be unstable against one.", "The values with spin–orbit coupling rest on a further run, with no atom moved and the spins started along c. All the others leave it out. In our tests on six compounds, our DFT code and VASP differed by 0.01 eV per atom on average in the coupling's effect on the formation energy.", "The hull is built from a list of measured and predicted phases of these elements, in the same method. Most of those were relaxed by a learned potential and then loosely by DFT, which in a few left the potential's cell as it was.", "In our tests the cohesive energies of 22 transition metals missed by 0.4 eV per atom on average, and a compound carries its elements' errors in proportion.", "The states at the Fermi level are averaged over about 0.1 eV.", "A label such as Ni1 counts that element's sites, in the structure's order.", "The formation energy is relative to ferromagnetic fcc Ni, fcc Ir and α-Ga.", "r²SCAN can give a metal moments that are too large, or that the real one lacks, and can choose the wrong order."], "values": {"formation_energy_eV_per_atom": -0.301, "energy_above_hull_meV_per_atom": 23, "cohesive_energy_eV_per_atom": 5.17, "band_gap_eV": 0.0, "states_at_fermi_level_per_eV_per_atom": 0.49, "unenhanced_sommerfeld_coefficient_mJ_per_K2_per_mol_of_atoms": 1.16, "density_g_per_cm3": 13.78, "volume_Å3_per_atom": 12.88, "magnetic_order": "ferromagnetic", "kind_of_order_is_decided_in_this_method": true, "net_moment_μB_per_formula_unit": 0.6, "formation_energy_with_spin_orbit_eV_per_atom": -0.29, "band_gap_with_spin_orbit_eV": 0.0, "states_at_fermi_level_with_spin_orbit_per_eV_per_atom": 0.51, "dimensions_of_bonding": 3, "is_polar": true, "nearest_neighbours_Å": {"Ni–Ga": 2.49, "Ir–Ga": 2.51, "Ni–Ni": 2.51}, "neighbours": {"Ni1": "5 Ga at 2.49 to 2.69 Å, 3 Ni (1 at 2.51 and 2 at 2.59 Å) and 4 Ir at 2.73 Å [cuboctahedron]", "Ni2": "3 Ni (1 at 2.51 and 2 at 2.59 Å), 5 Ir at 2.53 to 2.65 Å and 4 Ga (2 at 2.64 and 2 at 2.73 Å) [cuboctahedron]", "Ir1": "6 Ga at 2.55 to 2.75 Å, 4 Ni (1 at 2.55, 1 at 2.65 and 2 at 2.73 Å) and 2 Ir at 2.87 Å", "Ir2": "5 Ga (3 at 2.51, 1 at 2.59 and 1 at 2.69 Å), 5 Ni (1 at 2.53, 2 at 2.62 and 2 at 2.73 Å) and 2 Ir at 2.87 Å", "Ga1": "5 Ni (1 at 2.49, 2 at 2.56 and 2 at 2.64 Å), 5 Ir at 2.51 to 2.69 Å and 2 Ga at 2.96 Å", "Ga2": "4 Ni (1 at 2.50, 1 at 2.69 and 2 at 2.73 Å), 6 Ir at 2.51 to 2.75 Å and 2 Ga at 2.96 Å"}, "lowest_mixture_of_other_formulas": [{"formula": "NiIr6Ga5", "space_group": "Immm", "share_of_atoms": 0.571, "formation_energy_eV_per_atom": -0.382, "structure_is_from": "Alexandria"}, {"formula": "Ni3Ga", "space_group": "Pm-3m", "share_of_atoms": 0.381, "formation_energy_eV_per_atom": -0.278, "structure_is_from": "the Materials Project"}, {"formula": "Ir", "share_of_atoms": 0.048}], "energy_above_that_mixture_meV_per_atom": 23}, "structure": {"cell": {"a": 7.732, "b": 3.908, "c": 5.193, "beta": 100.05}, "sites": [["Ni", "2a", 0, 0, 0], ["Ni", "2a", 0.3255, 0, 0.1586], ["Ir", "2a", 0.3437, 0, 0.6726], ["Ir", "2a", 0.6521, 0, 0.3326], ["Ga", "2a", 0.6758, 0, 0.8562], ["Ga", "2a", 0.9895, 0, 0.4793]], "relaxed_in": "r²SCAN", "before_relaxation": {"source": "a calculated one from the Alexandria database", "space_group": "Cm", "cell": {"a": 7.875, "b": 3.917, "c": 5.253, "beta": 100.86}, "sites": [["Ni", "2a", 0, 0, 0], ["Ni", "2a", 0.3255, 0, 0.1592], ["Ir", "2a", 0.3448, 0, 0.6755], ["Ir", "2a", 0.6533, 0, 0.3405], ["Ga", "2a", 0.6768, 0, 0.8633], ["Ga", "2a", 0.9881, 0, 0.4774]]}}, "notes_on_the_results": {"notes": ["Another structure of this formula, one from Alexandria in space group C2/m, lies 6 meV per atom below the crystal. That structure has a formation energy of −0.307 eV per atom and 12.9 Å³ per atom, and is listed with 6 atoms in its primitive cell. On its own mesh of k-points, that structure's gap is zero in r²SCAN."]}, "run_times": {"relaxation_and_ground_state": ["The learned potential PET-OMat, first guess at the structure, which DFT may not use (6 atoms): 9 s on 4 vCPUs (Intel Xeon).", "Our DFT code, r²SCAN single point, 6 runs (6 atoms): from 12 s (480 k-points, light settings) to 33 s (480 k-points, spin-polarised, light settings) on 4 vCPUs, summing to 2.0 min.", "Our DFT code, r²SCAN single point, 10 runs (spin-polarised): from 14 s (12 atoms, 240 k-points, light settings) to 1.7 min (24 atoms, 392 k-points) on 16 vCPUs, summing to 5.5 min.", "Our DFT code, r²SCAN relaxation, 3 runs (spin-polarised, 5 steps): from 17 s (6 atoms, 480 k-points) to 2.3 min (24 atoms, 392 k-points) on 16 vCPUs, summing to 3.0 min.", "Our DFT code, r²SCAN single point with band energies (6 atoms, 1,568 k-points, bands at 828 k-points, spin-polarised): 96 s on 16 vCPUs (Intel Xeon).", "Our DFT code, r²SCAN single point with density of states (6 atoms, 288 k-points, 2,304-point k-mesh for the density of states, spin-polarised): 30 s on 16 vCPUs (Intel Xeon).", "Our DFT code, r²SCAN+SOC single point with density of states (6 atoms, 288 k-points, 2,304-point k-mesh for the density of states): 1.9 min on 16 vCPUs (Intel Xeon).", "Together these used 3.5 vCPU-hours."]}}